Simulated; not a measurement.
{"formula": "NiRh2Zn", "space_group": "Cm", "property": "magnetic ground state among collinear orders", "method": {"name": "r²SCAN", "program": "dft", "known_error": "On metals of V to Ni other than oxides and halides in our tests, it told rightly whether a magnet has a net moment or is an antiferromagnet in 82 of 96, made strong magnets' net moments 14% too large on average, and gave moments to 13 of 22 that have no magnetic order. Its competing phases and elements may have used any of our builds. Put on one zero, their energies agreed within 0.13 meV per atom in nine of ten, but about one magnetic run in fifty ended in another state."}, "notes": ["The moments are spins alone, and a site's is that within a sphere whose radius is about 0.4 of its atom's shortest bond.", "A label such as Rh1 counts that element's sites, in the structure's order.", "Plain r²SCAN's moments in the antiferromagnetic metals that we tested were about right where the measured ones are large, but 1 to 2 μB too high where those are about 2 μB or less. Plain r²SCAN also gives moments, small or large, to many metals that have no magnetic order."], "caution": "Some of these results are doubtful; see the notes after them.", "structure": {"cell": {"a": 8.733, "b": 2.703, "c": 4.434, "beta": 101.53}, "sites": [["Ni", "2a", 0, 0, 0], ["Rh", "2a", 0.2526, 0, 0.7456], ["Rh", "2a", 0.5022, 0, 0.5057], ["Zn", "2a", 0.7476, 0, 0.2362]], "relaxed_in": "r²SCAN", "starting_structure": "a calculated one from the Alexandria database"}, "values": {"magnetic_order": "antiferromagnetic", "kind_of_order_is_decided_in_this_method": false, "net_moment_μB_per_formula_unit": 0.0, "site_moments_μB": {"Ni": [0.37, -0.37], "Rh1": [0.04, -0.04]}, "list_of_orders": [{"order": "the ground state's order (spins opposed in none of the Ni–Ni pairs at 2.70 Å, all at 4.43 Å and none at 4.57 Å)", "energy_meV_per_magnetic_atom": -1.9}, {"order": "spins opposed in all of the Ni–Ni pairs at 2.70 Å, none at 4.43 Å and half at 4.57 Å", "energy_meV_per_magnetic_atom": -1.4}, {"order": "spins opposed in none of the Ni–Ni pairs at 2.70 Å, all at 4.43 Å and all at 4.57 Å", "energy_meV_per_magnetic_atom": -1.4}, {"order": "no moments", "energy_meV_per_magnetic_atom": 0}]}, "ground_state": {"method": "r²SCAN", "program": "dft", "energy_above_hull_meV_per_atom": 86}, "notes_on_the_results": {"notes": ["By their coarse meshes of k-points, the list's energies can be several meV off.", "Another structure of this formula, one built by analogy with a form of FeRh₂Zn, in space group Fm-3m, lies 56 meV per atom below the crystal.", "The magnetic order is undecided, since the lowest states are too close to rank with confidence. The values are for one of them. Spins are parallel out to 2.70 Å, and opposed in all of the Ni–Ni pairs at 4.43 Å and in none at 4.57 Å. The spins form alternating (001) layers, 4.3 Å apart. DFT often gives a metal weak moments that the real one lacks, so this one's may not be real.", "This is the lowest state found from 11 collinear starts. The list's distances and energies, per Ni, are from rougher runs with fewer k-points, on the structure relaxed from parallel spins. With the full k-points, and relaxed only where that promised a gain, this state lies 2.1 meV per Ni below the state without moments. Relaxing this order promised next to no gain, so its structure is the one to which the parallel start relaxed."]}}